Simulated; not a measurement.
{"material": "Nb₆C₅ on Si(110)", "family": "metallic compounds on silicon and germanium", "design": {"semiconductor": "Si", "face": "(110)", "contact": "Nb6C5"}, "name": "Nb₆C₅ on Si(110)", "semiconductor": "Si", "semiconductor_face": "(110)", "contact": "Nb6C5", "contact_structure": "relaxed from COD 1536531", "contact_space_group": "C2/m", "spin": "none, so any magnetic order is left out", "terminating_element": null, "segregated_element": null, "method": "Periodic cells of alternating semiconductor and contact, each with two interfaces and its own orientation of the contact, which takes the strain. The learned potential PET-MAD chose each cell's endings and arrangement. Our DFT code then relaxed all but the semiconductor's middle in r²SCAN (PAW, 480 eV). A barrier joins r²SCAN's Fermi level to the bulk's HSE06 band edges through the electrostatic potential in that middle, with spin–orbit coupling in the valence edge. It and the interface energy are means of the cell's two interfaces. The interface energy is against the bulk semiconductor and the strained contact, whose strain energy is the learned potential's, at the chemical potentials given, and against the pure element for any added atoms. A relaxation has settled once its forces are under 0.12 eV/Å and the next step promises under 0.03 eV, or once they are under 0.35 eV/Å and two steps have gained under 0.03 eV.", "check_against_measurements": {"summary": "This method failed its comparison with measurements on such contacts. Against published barriers of 12 compound contacts on Si and Ge, half of them sputtered nitrides and most with one reading, it was 0.30 eV off (root mean square). The difference between two contacts was 0.36 eV off, which is worse than the 0.26 eV of predicting none, and had the right sign in only 7 of 18 pairs that differ by 0.2 eV or more. Three of the nitrides, including the worst miss, had an amorphous layer at the interface, which the calculation lacks, but it fails without them too. SiGe and interface energies are unchecked. So these values are this method's, and aren't known to be a real contact's.", "properties": {}}, "notes": ["every interface is clean and at 0 K; the search lets the outer 3 to 4 Å of each crystal mix, which for a reactive metal can take up most or all of the contact, as that may be only 11 Å thick", "the search is short and can miss the lowest arrangement, and the barriers have no image lowering or band bending", "the k-mesh is shifted to leave out the zone's centre, so states at a band's very edge aren't sampled; a negative barrier means that the Fermi level lies in the band, and its size is rough", "VASP supplied the band edges' small steps from the k-mesh to the true extrema, and the spin–orbit shift"], "electron_barrier_eV": 0.29, "hole_barrier_eV": 0.83, "hse06_band_gap_eV": 1.12, "interface_energy_J_per_m2": 0.89, "values_are": "means over the cells", "cells_without_a_result": 0, "barrier_standard_error_eV": 0.08, "barrier_standard_error_is": "from the 0.14 eV by which such a contact's cells usually scatter", "chemical_potentials_against_the_elements_eV": {"Si": 0.0, "Nb": -0.69, "C": -0.83}, "cells": [{"contact_face": "(001)", "contact_strains_percent": [1.2, -0.8], "area_angstrom2": 104.6, "formula": "C52Nb75Si130", "electron_barrier_eV": 0.27, "hole_barrier_eV": 0.85, "interface_energy_J_per_m2": 0.76, "k_mesh": [6, 2, 1], "largest_force_eV_per_angstrom": 0.062, "relaxation_settled": true, "thickest_mixed_layer_angstrom": 0.4, "contact_atoms": 127, "contact_atoms_over_3.6_angstrom_from_the_semiconductors": 87, "structure_from_the_learned_potential": {"lattice_angstrom": [[0.0, 5.44, 0.0], [-19.232, 0.0, 0.0], [0.469, 2.093, 40.313]], "species": ["Nb", "Nb", "Nb", "Nb", "Nb", "Nb", "Nb", "Nb", "Nb", "Nb", "Nb", "Nb", "C", "C", "C", "C", "C", "C", "C", "C", "C", "C", "C", "C", "Nb", "Nb", "Nb", "Nb", "Nb", "Nb", "Nb", "Nb", "Nb", "Nb", "Nb", "Nb", "Si", "Si", "Si", "Si", "Si", "Si", "Si", "Si", "Si", "Si", "Nb", "Nb", "Si", "Si", "Si", "Si", "Si", "Si", "Si", "Si", "Si", "Si", "Si", "Si", "Si", "Si", "Si", "Si", "Si", "Si", "Si", "Si", "Si", "Si", "Si", "Si", "Si", "Si", "Si", "Si", "Si", "Si", "Si", "Si", "Si", "Si", "Si", "Si", "Si", "Si", "Si", "Si", "Si", "Si", "Si", "Si", "Si", "Si", "Si", "Si", "Si", "Si", "Si", "Si", "Si", "Si", "Si", "Si", "Si", "Si", "Si", "Si", "Si", "Si", "Si", "Si", "Si", "Si", "Si", "Si", "Si", "Si", "Si", "Si", "Si", "Si", "Si", "Si", "Si", "Si", "Si", "Si", "Si", "Si", "Si", "Si", "Si", "Si", "Si", "Si", "Si", "Si", "Si", "Si", "Si", "Si", "Si", "Si", "Si", "Si", "Si", "Si", "Si", "Si", "Si", "Si", "Si", "Si", "Si", "Si", "Si", "Si", "Nb", "Si", "Si", "Si", "Si", "Si", "Si", "Si", "Si", "Si", "Si", "Nb", "Nb", "Nb", "Nb", "Nb", "Nb", "Nb", "Nb", "Nb", "Nb", "Nb", "Nb", "C", "C", "C", "C", "C", "C", "C", "C", "C", "C", "C", "C", "Nb", "Nb", "Nb", "Nb", "Nb", "Nb", "Nb", "Nb", "Nb", "Nb", "Nb", "Nb", "C", "C", "C", "C", "C", "C", "C", "C", "Nb", "Nb", "Nb", "Nb", "Nb", "Nb", "Nb", "Nb", "Nb", "Nb", "Nb", "Nb", "C", "C", "C", "C", "C", "C", "C", "C", "C", "C", "C", "C", "Nb", "Nb", "Nb", "Nb", "Nb", "Nb", "Nb", "Nb", "Nb", "Nb", "Nb", "Nb", "C", "C", "C", "C", "C", "C", "C", "C"], "cartesian_positions_angstrom": [[-16.888, 5.094, -16.324], [-0.772, 5.204, -16.292], [-18.317, 2.362, -16.306], [-10.403, 5.204, -16.292], [-13.523, 5.062, -16.302], [-8.688, 2.33, -16.271], [-12.113, 2.34, -16.289], [-2.471, 2.334, -16.248], [-15.202, 2.496, -16.286], [-7.272, 5.046, -16.247], [-5.581, 2.486, -16.219], [-3.88, 5.054, -16.213], [-12.004, 4.207, -15.061], [-15.208, 4.224, -15.068], [-16.808, 1.508, -15.058], [-18.386, 4.26, -15.043], [-8.819, 4.201, -15.015], [-10.43, 1.467, -15.019], [-13.634, 1.496, -15.024], [-0.737, 1.452, -15.011], [-2.356, 4.206, -14.976], [-3.955, 1.464, -14.96], [-7.174, 1.475, -14.965], [-5.583, 4.197, -14.942], [-0.74, 3.306, -13.932], [-16.8, 3.349, -13.871], [-10.434, 3.3, -13.844], [-5.585, 0.593, -13.804], [-15.264, 0.587, -13.826], [-12.053, 0.578, -13.812], [-8.823, 0.588, -13.783], [-18.37, 0.602, -13.794], [-3.965, 3.248, -13.73], [-13.602, 3.338, -13.745], [-7.271, 3.305, -13.719], [-2.313, 0.598, -13.719], [-8.885, 2.329, -11.835], [-12.1, 4.324, -11.832], [-0.8, 4.78, -11.814], [-6.944, 5.015, -11.803], [-16.724, 1.872, -11.788], [-5.685, 2.611, -11.759], [-2.101, 2.642, -11.737], [-15.367, 4.023, -11.738], [-14.214, 1.862, -11.726], [-3.475, 4.734, -11.674], [-11.474, 1.746, -11.382], [-9.583, 4.902, -11.357], [-0.116, 0.074, -9.683], [-9.501, 1.636, -9.672], [-5.748, 1.56, -9.639], [-17.271, 1.166, -9.645], [-11.602, 5.109, -9.658], [-15.375, 5.175, -9.637], [-1.949, 1.566, -9.608], [-7.636, 0.128, -9.574], [-3.843, 0.188, -9.566], [-13.458, 1.158, -9.573], [-17.329, 2.656, -7.775], [-19.228, 4.107, -7.765], [-13.469, 2.596, -7.676], [-3.838, 4.194, -7.69], [-7.658, 4.155, -7.673], [-5.741, 2.827, -7.679], [-1.936, 2.828, -7.668], [-15.378, 3.945, -7.676], [-9.561, 2.77, -7.63], [-11.564, 3.982, -7.621], [-13.475, 1.304, -5.737], [-9.605, 1.349, -5.759], [-5.757, 1.408, -5.782], [-1.907, 1.388, -5.788], [-17.316, 1.356, -5.793], [-11.539, -0.01, -5.763], [-7.668, 0.036, -5.743], [-3.841, 0.052, -5.745], [0.007, -0.005, -5.796], [-15.406, -0.044, -5.793], [-11.539, 4.08, -3.846], [-7.693, 4.08, -3.846], [-3.846, 4.08, -3.846], [0.0, 4.08, -3.846], [-15.386, 4.08, -3.846], [-9.616, 2.72, -3.846], [-5.77, 2.72, -3.846], [-1.923, 2.72, -3.846], [-17.309, 2.72, -3.846], [-13.462, 2.72, -3.846], [-9.616, 1.36, -1.923], [-5.77, 1.36, -1.923], [-1.923, 1.36, -1.923], [-17.309, 1.36, -1.923], [-13.462, 1.36, -1.923], [-7.693, 0.0, -1.923], [-3.846, 0.0, -1.923], [-19.232, 0.0, -1.923], [-15.386, 0.0, -1.923], [-11.539, 0.0, -1.923], [-7.693, 4.08, 0.0], [-3.846, 4.08, 0.0], [0.0, 4.08, 0.0], [-15.386, 4.08, 0.0], [-11.539, 4.08, 0.0], [-5.77, 2.72, 0.0], [-1.923, 2.72, 0.0], [-17.309, 2.72, 0.0], [-13.462, 2.72, 0.0], [-9.616, 2.72, 0.0], [-5.77, 1.36, 1.923], [-1.923, 1.36, 1.923], [-17.309, 1.36, 1.923], [-13.462, 1.36, 1.923], [-9.616, 1.36, 1.923], [-3.846, 0.0, 1.923], [-19.232, 0.0, 1.923], [-15.386, 0.0, 1.923], [-11.539, 0.0, 1.923], [-7.693, 0.0, 1.923], [-3.846, 4.08, 3.846], [0.0, 4.08, 3.846], [-15.386, 4.08, 3.846], [-11.539, 4.08, 3.846], [-7.693, 4.08, 3.846], [-1.923, 2.72, 3.846], [-17.309, 2.72, 3.846], [-13.462, 2.72, 3.846], [-9.616, 2.72, 3.846], [-5.77, 2.72, 3.846], [-1.938, 1.39, 5.784], [-17.304, 1.368, 5.776], [-13.462, 1.318, 5.747], [-9.613, 1.319, 5.749], [-5.78, 1.382, 5.794], [-0.001, 0.037, 5.753], [-15.39, -0.015, 5.772], [-11.538, -0.037, 5.772], [-7.689, -0.017, 5.785], [-3.868, 0.024, 5.774], [-1.942, 2.86, 7.64], [-11.538, 3.949, 7.633], [-17.308, 2.773, 7.682], [-15.342, 4.039, 7.682], [-7.729, 4.038, 7.703], [-9.616, 2.633, 7.684], [-19.24, 4.158, 7.691], [-13.459, 2.634, 7.68], [-5.795, 2.741, 7.743], [-3.883, 4.164, 7.74], [-0.061, 0.189, 9.543], [-11.548, 5.231, 9.548], [-9.677, 1.198, 9.555], [-1.943, 1.649, 9.596], [-3.83, 0.219, 9.592], [-13.402, 1.225, 9.572], [-17.263, 1.446, 9.608], [-15.318, 5.319, 9.648], [-5.881, 1.358, 9.67], [-7.749, 5.316, 9.672], [-17.321, 5.016, 11.422], [-11.514, 4.162, 11.66], [-1.989, 2.789, 11.696], [-10.139, 2.042, 11.67], [-12.831, 2.012, 11.679], [-0.778, 4.962, 11.711], [-3.282, 4.962, 11.724], [-7.934, 4.216, 11.765], [-14.864, 4.35, 11.794], [-17.425, 2.345, 11.803], [-6.197, 2.237, 11.814], [-14.786, 0.847, 13.662], [-8.272, 0.827, 13.68], [-13.194, 3.604, 13.678], [-0.281, 3.464, 13.714], [-9.857, 3.601, 13.692], [-5.075, 0.788, 13.762], [-11.509, 0.862, 13.727], [-1.958, 0.801, 13.766], [-3.55, 3.463, 13.772], [-18.019, 0.795, 13.783], [-16.376, 3.586, 13.856], [-6.694, 3.547, 13.915], [-13.164, 5.426, 14.873], [-11.516, 2.672, 14.896], [-9.895, 5.409, 14.9], [-8.306, 2.631, 14.943], [-14.748, 2.65, 14.934], [-6.698, 5.41, 14.968], [-16.355, 5.411, 14.973], [-1.926, 2.616, 14.995], [-0.354, 5.306, 14.989], [-3.518, 5.307, 15.002], [-5.099, 2.572, 15.022], [-17.957, 2.629, 15.027], [-11.523, 4.39, 16.152], [-9.83, 1.804, 16.174], [-13.221, 1.819, 16.17], [-1.921, 4.328, 16.225], [-14.632, 4.542, 16.193], [-8.416, 4.53, 16.212], [-16.343, 1.659, 16.236], [-0.25, 1.765, 16.254], [-5.029, 4.479, 16.264], [-6.717, 1.644, 16.259], [-18.054, 4.498, 16.258], [-3.593, 1.742, 16.282], [-8.335, 0.838, 17.533], [-3.526, 3.533, 17.571], [-17.949, 0.831, 17.552], [-13.118, 3.579, 17.495], [-5.129, 0.824, 17.569], [-0.332, 3.552, 17.561], [-14.73, 0.858, 17.516], [-9.94, 3.581, 17.504], [-6.726, 0.026, 18.872], [-1.92, 2.741, 18.883], [-16.333, 0.039, 18.843], [-11.525, 2.769, 18.82], [-8.424, 2.608, 18.847], [-3.617, 5.31, 18.89], [-18.04, 2.603, 18.865], [-13.222, 5.337, 18.827], [-5.034, 2.595, 18.953], [-0.228, 5.325, 18.931], [-14.633, 2.621, 18.884], [-9.83, 5.333, 18.904], [-6.733, 1.737, 20.143], [-1.923, 4.46, 20.149], [-16.331, 1.752, 20.106], [-11.528, 4.468, 20.104], [-3.522, 1.74, 20.165], [-17.94, 4.475, 20.127], [-13.126, 1.761, 20.101], [-8.328, 4.468, 20.134], [-5.121, 4.471, 20.164], [-0.313, 1.754, 20.15], [-14.723, 4.486, 20.11], [-9.921, 1.763, 20.123], [-6.82, 3.61, 21.363], [-2.009, 0.889, 21.373], [-16.421, 3.622, 21.322], [-11.621, 0.902, 21.319], [-3.422, 3.611, 21.433], [-17.841, 0.907, 21.387], [-13.033, 3.626, 21.375], [-8.232, 0.894, 21.412], [-5.124, 0.736, 21.443], [-0.315, 3.469, 21.414], [-14.731, 0.757, 21.378], [-9.928, 3.469, 21.397], [-6.711, 5.366, 22.748], [-1.913, 2.655, 22.743], [-16.325, 5.388, 22.694], [-11.528, 2.662, 22.7], [-3.517, 5.38, 22.76], [-17.936, 2.683, 22.703], [-13.132, 5.391, 22.694], [-8.322, 2.66, 22.73]]}, "structure_relaxed_in_r2scan": {"lattice_angstrom": [[0.0, 5.44, 0.0], [-19.232, 0.0, 0.0], [0.568, 2.144, 40.336]], "species": ["Nb", "Nb", "Nb", "Nb", "Nb", "Nb", "Nb", "Nb", "Nb", "Nb", "Nb", "Nb", "C", "C", "C", "C", "C", "C", "C", "C", "C", "C", "C", "C", "Nb", "Nb", "Nb", "Nb", "Nb", "Nb", "Nb", "Nb", "Nb", "Nb", "Nb", "Nb", "Si", "Si", "Si", "Si", "Si", "Si", "Si", "Si", "Si", "Si", "Nb", "Nb", "Si", "Si", "Si", "Si", "Si", "Si", "Si", "Si", "Si", "Si", "Si", "Si", "Si", "Si", "Si", "Si", "Si", "Si", "Si", "Si", "Si", "Si", "Si", "Si", "Si", "Si", "Si", "Si", "Si", "Si", "Si", "Si", "Si", "Si", "Si", "Si", "Si", "Si", "Si", "Si", "Si", "Si", "Si", "Si", "Si", "Si", "Si", "Si", "Si", "Si", "Si", "Si", "Si", "Si", "Si", "Si", "Si", "Si", "Si", "Si", "Si", "Si", "Si", "Si", "Si", "Si", "Si", "Si", "Si", "Si", "Si", "Si", "Si", "Si", "Si", "Si", "Si", "Si", "Si", "Si", "Si", "Si", "Si", "Si", "Si", "Si", "Si", "Si", "Si", "Si", "Si", "Si", "Si", "Si", "Si", "Si", "Si", "Si", "Si", "Si", "Si", "Si", "Si", "Si", "Si", "Si", "Si", "Si", "Si", "Si", "Nb", "Si", "Si", "Si", "Si", "Si", "Si", "Si", "Si", "Si", "Si", "Nb", "Nb", "Nb", "Nb", "Nb", "Nb", "Nb", "Nb", "Nb", "Nb", "Nb", "Nb", "C", "C", "C", "C", "C", "C", "C", "C", "C", "C", "C", "C", "Nb", "Nb", "Nb", "Nb", "Nb", "Nb", "Nb", "Nb", "Nb", "Nb", "Nb", "Nb", "C", "C", "C", "C", "C", "C", "C", "C", "Nb", "Nb", "Nb", "Nb", "Nb", "Nb", "Nb", "Nb", "Nb", "Nb", "Nb", "Nb", "C", "C", "C", "C", "C", "C", "C", "C", "C", "C", "C", "C", "Nb", "Nb", "Nb", "Nb", "Nb", "Nb", "Nb", "Nb", "Nb", "Nb", "Nb", "Nb", "C", "C", "C", "C", "C", "C", "C", "C"], "cartesian_positions_angstrom": [[-16.897, 5.085, -16.322], [-0.77, 5.22, -16.298], [-18.316, 2.359, -16.321], [-10.417, 5.205, -16.314], [-13.54, 5.055, -16.318], [-8.694, 2.326, -16.29], [-12.142, 2.33, -16.298], [-2.499, 2.31, -16.24], [-15.206, 2.496, -16.316], [-7.309, 5.031, -16.278], [-5.593, 2.499, -16.252], [-3.877, 5.032, -16.225], [-12.029, 4.184, -15.076], [-15.219, 4.232, -15.076], [-16.808, 1.517, -15.064], [-18.385, 4.242, -15.045], [-8.825, 4.197, -15.04], [-10.434, 1.462, -15.07], [-13.636, 1.493, -15.035], [-0.749, 1.451, -15.018], [-2.352, 4.188, -14.996], [-3.976, 1.453, -14.965], [-7.193, 1.478, -15.018], [-5.592, 4.176, -14.976], [-0.741, 3.298, -13.952], [-16.794, 3.336, -13.877], [-10.445, 3.282, -13.865], [-5.64, 0.584, -13.886], [-15.236, 0.636, -13.85], [-12.039, 0.556, -13.835], [-8.848, 0.596, -13.811], [-18.388, 0.586, -13.797], [-3.988, 3.226, -13.69], [-13.662, 3.323, -13.755], [-7.255, 3.337, -13.72], [-2.325, 0.571, -13.719], [-8.89, 2.356, -11.843], [-12.134, 4.324, -11.815], [-0.739, 4.773, -11.81], [-7.021, 5.139, -11.87], [-16.816, 1.83, -11.803], [-5.695, 2.325, -11.848], [-2.027, 2.575, -11.736], [-15.45, 3.992, -11.692], [-14.284, 1.9, -11.69], [-3.25, 4.656, -11.629], [-11.462, 1.701, -11.468], [-9.608, 4.912, -11.449], [-0.101, 0.041, -9.654], [-9.492, 1.601, -9.707], [-5.752, 1.494, -9.643], [-17.288, 1.192, -9.62], [-11.645, 5.17, -9.689], [-15.394, 5.203, -9.622], [-1.937, 1.524, -9.591], [-7.647, 0.081, -9.573], [-3.829, 0.129, -9.567], [-13.503, 1.223, -9.564], [-17.329, 2.665, -7.752], [-19.234, 4.091, -7.742], [-13.477, 2.634, -7.672], [-3.839, 4.166, -7.68], [-7.67, 4.118, -7.679], [-5.741, 2.794, -7.691], [-1.937, 2.802, -7.657], [-15.39, 3.973, -7.657], [-9.584, 2.747, -7.667], [-11.56, 4.014, -7.658], [-13.472, 1.315, -5.744], [-9.611, 1.35, -5.77], [-5.761, 1.395, -5.783], [-1.913, 1.374, -5.778], [-17.322, 1.357, -5.784], [-11.54, -0.012, -5.77], [-7.675, 0.023, -5.756], [-3.846, 0.038, -5.747], [0.006, -0.009, -5.789], [-15.407, -0.026, -5.782], [-11.539, 4.08, -3.846], [-7.693, 4.08, -3.846], [-3.846, 4.08, -3.846], [0.0, 4.08, -3.846], [-15.386, 4.08, -3.846], [-9.616, 2.72, -3.846], [-5.77, 2.72, -3.846], [-1.923, 2.72, -3.846], [-17.309, 2.72, -3.846], [-13.462, 2.72, -3.846], [-9.616, 1.36, -1.923], [-5.77, 1.36, -1.923], [-1.923, 1.36, -1.923], [-17.309, 1.36, -1.923], [-13.462, 1.36, -1.923], [-7.693, 0.0, -1.923], [-3.846, 0.0, -1.923], [-19.232, 0.0, -1.923], [-15.386, 0.0, -1.923], [-11.539, 0.0, -1.923], [-7.693, 4.08, 0.0], [-3.846, 4.08, 0.0], [0.0, 4.08, 0.0], [-15.386, 4.08, 0.0], [-11.539, 4.08, 0.0], [-5.77, 2.72, 0.0], [-1.923, 2.72, 0.0], [-17.309, 2.72, 0.0], [-13.462, 2.72, 0.0], [-9.616, 2.72, 0.0], [-5.77, 1.36, 1.923], [-1.923, 1.36, 1.923], [-17.309, 1.36, 1.923], [-13.462, 1.36, 1.923], [-9.616, 1.36, 1.923], [-3.846, 0.0, 1.923], [-19.232, 0.0, 1.923], [-15.386, 0.0, 1.923], [-11.539, 0.0, 1.923], [-7.693, 0.0, 1.923], [-3.846, 4.08, 3.846], [0.0, 4.08, 3.846], [-15.386, 4.08, 3.846], [-11.539, 4.08, 3.846], [-7.693, 4.08, 3.846], [-1.923, 2.72, 3.846], [-17.309, 2.72, 3.846], [-13.462, 2.72, 3.846], [-9.616, 2.72, 3.846], [-5.77, 2.72, 3.846], [-1.937, 1.386, 5.785], [-17.3, 1.374, 5.784], [-13.461, 1.332, 5.757], [-9.621, 1.324, 5.746], [-5.777, 1.382, 5.791], [0.004, 0.037, 5.757], [-15.383, -0.01, 5.778], [-11.541, -0.028, 5.766], [-7.693, -0.007, 5.77], [-3.868, 0.024, 5.77], [-1.946, 2.859, 7.638], [-11.537, 3.977, 7.634], [-17.3, 2.773, 7.7], [-15.342, 4.057, 7.702], [-7.741, 4.03, 7.664], [-9.629, 2.639, 7.677], [-19.24, 4.157, 7.696], [-13.452, 2.654, 7.69], [-5.799, 2.749, 7.726], [-3.888, 4.167, 7.734], [-0.092, 0.19, 9.539], [-11.536, 5.254, 9.566], [-9.661, 1.221, 9.555], [-1.977, 1.648, 9.603], [-3.873, 0.222, 9.587], [-13.405, 1.255, 9.592], [-17.305, 1.466, 9.654], [-15.307, 5.324, 9.682], [-5.924, 1.373, 9.638], [-7.748, 5.317, 9.604], [-17.324, 5.086, 11.484], [-11.456, 4.097, 11.648], [-2.047, 2.875, 11.669], [-10.086, 1.995, 11.711], [-12.748, 2.015, 11.698], [-0.867, 4.955, 11.666], [-3.417, 5.051, 11.775], [-7.789, 4.484, 11.806], [-14.82, 4.506, 11.835], [-17.566, 2.451, 11.801], [-6.376, 2.03, 11.849], [-14.664, 0.903, 13.708], [-8.2, 0.88, 13.683], [-13.122, 3.642, 13.692], [-0.257, 3.566, 13.73], [-9.801, 3.655, 13.696], [-5.004, 0.845, 13.785], [-11.441, 0.928, 13.8], [-1.875, 0.804, 13.812], [-3.42, 3.529, 13.842], [-17.909, 0.868, 13.818], [-16.316, 3.648, 13.87], [-6.602, 3.579, 13.905], [-13.087, 5.471, 14.914], [-11.44, 2.715, 14.944], [-9.826, 5.464, 14.937], [-8.22, 2.706, 14.948], [-14.676, 2.712, 14.954], [-6.619, 5.442, 14.988], [-16.267, 5.461, 15.006], [-1.84, 2.657, 15.039], [-0.27, 5.38, 15.013], [-3.422, 5.352, 15.035], [-5.012, 2.645, 15.031], [-17.892, 2.707, 15.041], [-11.449, 4.431, 16.183], [-9.737, 1.872, 16.2], [-13.161, 1.876, 16.216], [-1.827, 4.391, 16.284], [-14.555, 4.59, 16.221], [-8.342, 4.591, 16.234], [-16.267, 1.706, 16.254], [-0.163, 1.835, 16.273], [-4.944, 4.526, 16.29], [-6.631, 1.682, 16.269], [-17.984, 4.565, 16.285], [-3.523, 1.804, 16.307], [-8.258, 0.889, 17.557], [-3.444, 3.578, 17.602], [-17.872, 0.886, 17.584], [-13.046, 3.627, 17.53], [-5.051, 0.876, 17.592], [-0.241, 3.608, 17.595], [-14.65, 0.917, 17.547], [-9.856, 3.64, 17.532], [-6.638, 0.08, 18.883], [-1.829, 2.796, 18.907], [-16.239, 0.094, 18.859], [-11.436, 2.824, 18.845], [-8.336, 2.654, 18.86], [-3.524, 5.353, 18.909], [-17.955, 2.645, 18.888], [-13.143, 5.383, 18.848], [-4.947, 2.643, 18.977], [-0.14, 5.374, 18.962], [-14.55, 2.67, 18.918], [-9.743, 5.383, 18.922], [-6.643, 1.791, 20.154], [-1.834, 4.512, 20.177], [-16.243, 1.81, 20.132], [-11.445, 4.526, 20.124], [-3.438, 1.785, 20.18], [-17.856, 4.524, 20.149], [-13.04, 1.812, 20.116], [-8.246, 4.519, 20.144], [-5.044, 4.513, 20.172], [-0.233, 1.797, 20.17], [-14.648, 4.531, 20.127], [-9.844, 1.81, 20.129], [-6.744, 3.659, 21.364], [-1.929, 0.936, 21.384], [-16.333, 3.675, 21.337], [-11.541, 0.953, 21.326], [-3.336, 3.657, 21.454], [-17.758, 0.963, 21.406], [-12.954, 3.68, 21.393], [-8.151, 0.947, 21.416], [-5.043, 0.773, 21.445], [-0.239, 3.509, 21.437], [-14.651, 0.808, 21.395], [-9.849, 3.516, 21.408], [-6.626, 5.416, 22.743], [-1.826, 2.699, 22.758], [-16.24, 5.439, 22.706], [-11.443, 2.708, 22.707], [-3.428, 5.423, 22.769], [-17.846, 2.731, 22.717], [-13.04, 5.448, 22.702], [-8.237, 2.713, 22.726]]}}, {"contact_face": "(001)", "contact_strains_percent": [1.3, -0.9], "area_angstrom2": 104.6, "formula": "C52Nb75Si140", "electron_barrier_eV": 0.29, "hole_barrier_eV": 0.83, "interface_energy_J_per_m2": 0.77, "k_mesh": [6, 2, 1], "largest_force_eV_per_angstrom": 0.191, "relaxation_settled": true, "thickest_mixed_layer_angstrom": 0.4, "contact_atoms": 127, "contact_atoms_over_3.6_angstrom_from_the_semiconductors": 85, "structure_from_the_learned_potential": {"lattice_angstrom": [[0.0, 5.44, 0.0], [-19.232, 0.0, 0.0], [7.805, 0.573, 42.227]], "species": ["Nb", "Nb", "Nb", "Nb", "Nb", "Nb", "Nb", "Nb", "Nb", "Nb", "Nb", "Nb", "C", "C", "C", "C", "C", "C", "C", "C", "C", "C", "C", "C", "Nb", "Nb", "Nb", "Nb", "Nb", "Nb", "Nb", "Nb", "Nb", "Nb", "Nb", "Nb", "Si", "Si", "Si", "Si", "Si", "Si", "Si", "Si", "Si", "Si", "Nb", "Si", "Si", "Si", "Si", "Si", "Si", "Si", "Si", "Si", "Si", "Si", "Si", "Si", "Si", "Si", "Si", "Si", "Si", "Si", "Si", "Si", "Si", "Si", "Si", "Si", "Si", "Si", "Si", "Si", "Si", "Si", "Si", "Si", "Si", "Si", "Si", "Si", "Si", "Si", "Si", "Si", "Si", "Si", "Si", "Si", "Si", "Si", "Si", "Si", "Si", "Si", "Si", "Si", "Si", "Si", "Si", "Si", "Si", "Si", "Si", "Si", "Si", "Si", "Si", "Si", "Si", "Si", "Si", "Si", "Si", "Si", "Si", "Si", "Si", "Si", "Si", "Si", "Si", "Si", "Si", "Si", "Si", "Si", "Si", "Si", "Si", "Si", "Si", "Si", "Si", "Si", "Si", "Si", "Si", "Si", "Si", "Si", "Si", "Si", "Si", "Si", "Si", "Si", "Si", "Si", "Si", "Si", "Si", "Si", "Si", "Si", "Si", "Si", "Si", "Si", "Si", "Si", "Si", "Si", "Si", "Nb", "Nb", "Si", "Si", "Si", "Si", "Si", "Si", "Si", "Si", "Si", "Si", "Nb", "Nb", "Nb", "Nb", "Nb", "Nb", "Nb", "Nb", "Nb", "Nb", "Nb", "Nb", "C", "C", "C", "C", "C", "C", "C", "C", "C", "C", "C", "C", "Nb", "Nb", "Nb", "Nb", "Nb", "Nb", "Nb", "Nb", "Nb", "Nb", "Nb", "Nb", "C", "C", "C", "C", "C", "C", "C", "C", "Nb", "Nb", "Nb", "Nb", "Nb", "Nb", "Nb", "Nb", "Nb", "Nb", "Nb", "Nb", "C", "C", "C", "C", "C", "C", "C", "C", "C", "C", "C", "C", "Nb", "Nb", "Nb", "Nb", "Nb", "Nb", "Nb", "Nb", "Nb", "Nb", "Nb", "Nb", "C", "C", "C", "C", "C", "C", "C", "C"], "cartesian_positions_angstrom": [[-7.418, 1.762, -16.264], [-10.552, 1.663, -16.255], [-0.935, 1.677, -16.25], [-2.643, 4.52, -16.254], [-4.075, 1.787, -16.253], [-8.862, 4.501, -16.25], [-12.249, 4.553, -16.203], [-18.459, 4.565, -16.201], [-5.747, 4.346, -16.222], [-15.357, 4.41, -16.162], [-17.047, 1.842, -16.172], [-13.667, 1.828, -16.172], [-2.549, 2.648, -15.026], [-8.93, 2.589, -15.01], [-7.344, 5.326, -14.991], [-5.752, 2.632, -14.988], [-0.947, 5.427, -14.98], [-4.176, 5.324, -14.982], [-10.534, 5.425, -14.965], [-12.142, 2.651, -14.939], [-18.572, 2.669, -14.937], [-15.349, 2.692, -14.895], [-13.728, 5.427, -14.896], [-16.991, 5.446, -14.878], [-10.527, 3.564, -13.909], [-0.969, 3.603, -13.863], [-2.603, 0.815, -13.786], [-7.378, 3.485, -13.765], [-5.782, 0.82, -13.761], [-15.341, 0.881, -13.73], [-8.912, 0.808, -13.757], [-13.693, 3.619, -13.689], [-4.108, 3.482, -13.715], [-17.023, 3.626, -13.678], [-12.106, 0.849, -13.678], [-18.614, 0.867, -13.67], [-10.024, 2.259, -11.807], [-2.0, 2.355, -11.805], [-18.694, 4.374, -11.794], [-11.76, 4.244, -11.759], [-7.105, 4.976, -11.714], [-4.608, 4.975, -11.703], [-16.675, 2.035, -11.676], [-13.972, 2.057, -11.668], [-5.815, 2.802, -11.692], [-15.343, 4.182, -11.656], [-1.917, 5.031, -11.418], [-11.583, 5.333, -9.664], [-9.711, 1.372, -9.666], [-19.151, 5.336, -9.64], [-1.862, 1.465, -9.607], [-17.235, 1.242, -9.571], [-7.656, 0.235, -9.585], [-5.77, 1.666, -9.592], [-13.511, 1.216, -9.552], [-15.38, 5.248, -9.546], [-3.889, 0.204, -9.54], [-7.716, 4.177, -7.737], [-9.628, 2.753, -7.74], [-17.292, 2.646, -7.677], [-3.84, 4.172, -7.688], [-13.451, 2.646, -7.68], [-11.563, 4.048, -7.7], [-19.175, 4.05, -7.679], [-1.908, 2.786, -7.678], [-15.372, 3.962, -7.632], [-5.775, 2.875, -7.635], [-13.454, 1.323, -5.749], [-9.618, 1.387, -5.795], [-5.776, 1.398, -5.784], [-1.911, 1.374, -5.775], [-17.301, 1.323, -5.747], [-11.529, -0.011, -5.78], [-7.706, 0.031, -5.769], [-3.84, 0.044, -5.748], [0.004, -0.008, -5.768], [-15.378, -0.032, -5.767], [-11.539, 4.08, -3.846], [-7.693, 4.08, -3.846], [-3.846, 4.08, -3.846], [0.0, 4.08, -3.846], [-15.386, 4.08, -3.846], [-9.616, 2.72, -3.846], [-5.77, 2.72, -3.846], [-1.923, 2.72, -3.846], [-17.309, 2.72, -3.846], [-13.462, 2.72, -3.846], [-9.616, 1.36, -1.923], [-5.77, 1.36, -1.923], [-1.923, 1.36, -1.923], [-17.309, 1.36, -1.923], [-13.462, 1.36, -1.923], [-7.693, 0.0, -1.923], [-3.846, 0.0, -1.923], [-19.232, 0.0, -1.923], [-15.386, 0.0, -1.923], [-11.539, 0.0, -1.923], [-7.693, 4.08, 0.0], [-3.846, 4.08, 0.0], [0.0, 4.08, 0.0], [-15.386, 4.08, 0.0], [-11.539, 4.08, 0.0], [-5.77, 2.72, 0.0], [-1.923, 2.72, 0.0], [-17.309, 2.72, 0.0], [-13.462, 2.72, 0.0], [-9.616, 2.72, 0.0], [-5.77, 1.36, 1.923], [-1.923, 1.36, 1.923], [-17.309, 1.36, 1.923], [-13.462, 1.36, 1.923], [-9.616, 1.36, 1.923], [-3.846, 0.0, 1.923], [-19.232, 0.0, 1.923], [-15.386, 0.0, 1.923], [-11.539, 0.0, 1.923], [-7.693, 0.0, 1.923], [-3.846, 4.08, 3.846], [0.0, 4.08, 3.846], [-15.386, 4.08, 3.846], [-11.539, 4.08, 3.846], [-7.693, 4.08, 3.846], [-1.923, 2.72, 3.846], [-17.309, 2.72, 3.846], [-13.462, 2.72, 3.846], [-9.616, 2.72, 3.846], [-5.77, 2.72, 3.846], [-1.925, 1.363, 5.788], [-17.328, 1.338, 5.763], [-13.467, 1.341, 5.755], [-9.612, 1.366, 5.764], [-5.763, 1.377, 5.776], [-0.014, -0.022, 5.788], [-15.4, -0.015, 5.769], [-11.54, 0.002, 5.761], [-7.686, 0.023, 5.756], [-3.844, 0.005, 5.777], [-15.411, 4.0, 7.649], [-9.596, 2.767, 7.656], [-11.538, 4.065, 7.67], [-5.772, 2.774, 7.682], [-13.469, 2.696, 7.673], [-0.018, 4.049, 7.724], [-7.685, 4.14, 7.693], [-3.843, 4.108, 7.722], [-17.339, 2.653, 7.71], [-1.937, 2.706, 7.738], [-13.502, 1.242, 9.527], [-11.492, 0.045, 9.543], [-15.406, 5.291, 9.587], [-9.599, 1.447, 9.583], [-17.315, 1.198, 9.584], [-7.688, 0.115, 9.592], [-5.772, 1.461, 9.622], [-3.878, 0.074, 9.626], [-0.036, 5.358, 9.693], [-1.941, 1.364, 9.695], [-15.403, 3.851, 11.48], [-5.797, 2.906, 11.494], [-9.57, 2.849, 11.496], [-17.314, 2.426, 11.541], [-19.2, 3.865, 11.548], [-7.69, 4.289, 11.547], [-13.548, 2.356, 11.571], [-11.432, 4.355, 11.59], [-3.889, 4.261, 11.598], [-2.039, 2.768, 11.614], [-11.529, 2.168, 13.261], [-13.416, 4.446, 13.286], [-5.983, 2.007, 13.62], [-16.146, 4.552, 13.638], [-17.309, 1.275, 13.644], [-7.609, 5.419, 13.638], [-18.645, 4.542, 13.695], [-4.054, 5.416, 13.69], [-8.837, 2.206, 13.692], [-14.051, 1.583, 13.745], [-10.844, 5.036, 13.759], [-2.439, 1.966, 13.774], [-4.297, 3.292, 15.632], [-15.564, 0.602, 15.654], [-9.237, 0.553, 15.651], [-5.91, 0.511, 15.668], [-10.768, 3.288, 15.692], [-1.107, 3.311, 15.717], [-14.011, 3.282, 15.719], [-17.23, 3.292, 15.734], [-7.524, 3.275, 15.718], [-18.796, 0.624, 15.748], [-12.393, 0.567, 15.752], [-2.724, 0.565, 15.865], [-7.544, 1.456, 16.879], [-5.91, 4.153, 16.886], [-9.136, 4.17, 16.888], [-4.332, 1.48, 16.902], [-15.597, 4.198, 16.932], [-12.381, 4.168, 16.925], [-2.725, 4.143, 16.927], [-10.777, 1.463, 16.932], [-18.773, 4.222, 16.966], [-17.185, 1.485, 16.968], [-1.129, 1.524, 16.97], [-13.964, 1.473, 16.968], [-5.851, 2.308, 18.145], [-7.54, 5.18, 18.149], [-9.23, 2.303, 18.165], [-17.169, 5.201, 18.192], [-4.434, 5.025, 18.176], [-14.069, 5.04, 18.187], [-10.651, 5.028, 18.184], [-15.49, 2.323, 18.195], [-12.358, 2.467, 18.206], [-1.058, 5.058, 18.215], [-2.744, 2.464, 18.222], [-18.853, 2.352, 18.231], [-18.766, 0.561, 19.521], [-13.952, 3.276, 19.51], [-9.131, 0.541, 19.488], [-4.354, 3.272, 19.5], [-5.962, 0.545, 19.488], [-1.162, 3.286, 19.524], [-15.576, 0.556, 19.515], [-10.753, 3.268, 19.5], [-4.456, 1.502, 20.821], [-18.869, 4.221, 20.833], [-14.048, 1.5, 20.824], [-9.24, 4.219, 20.821], [-1.063, 1.5, 20.835], [-15.467, 4.22, 20.825], [-10.649, 1.5, 20.821], [-5.863, 4.218, 20.823], [-2.759, 4.075, 20.886], [-17.17, 1.354, 20.887], [-12.348, 4.074, 20.879], [-7.553, 1.35, 20.87], [-2.764, 2.351, 22.1], [-17.168, 5.067, 22.094], [-12.343, 2.353, 22.095], [-7.553, 5.074, 22.101], [-1.15, 5.067, 22.099], [-15.553, 2.347, 22.091], [-10.737, 5.072, 22.099], [-5.953, 2.354, 22.102], [-4.372, 5.072, 22.102], [-18.784, 2.345, 22.097], [-13.957, 5.071, 22.093], [-9.154, 2.355, 22.103], [-2.761, 0.626, 23.313], [-17.17, 3.338, 23.301], [-12.35, 0.632, 23.31], [-7.555, 3.362, 23.334], [-1.062, 3.194, 23.36], [-15.471, 0.478, 23.358], [-10.649, 3.211, 23.38], [-5.866, 0.491, 23.378], [-4.46, 3.208, 23.382], [-18.869, 0.472, 23.361], [-14.048, 3.201, 23.357], [-9.244, 0.492, 23.38], [-18.767, 4.125, 24.671], [-13.952, 1.422, 24.67], [-9.133, 4.17, 24.719], [-4.359, 1.433, 24.698], [-5.975, 4.165, 24.72], [-1.16, 1.406, 24.673], [-15.581, 4.134, 24.669], [-10.751, 1.44, 24.698]]}, "structure_relaxed_in_r2scan": {"lattice_angstrom": [[0.0, 5.44, 0.0], [-19.232, 0.0, 0.0], [7.766, 0.527, 42.245]], "species": ["Nb", "Nb", "Nb", "Nb", "Nb", "Nb", "Nb", "Nb", "Nb", "Nb", "Nb", "Nb", "C", "C", "C", "C", "C", "C", "C", "C", "C", "C", "C", "C", "Nb", "Nb", "Nb", "Nb", "Nb", "Nb", "Nb", "Nb", "Nb", "Nb", "Nb", "Nb", "Si", "Si", "Si", "Si", "Si", "Si", "Si", "Si", "Si", "Si", "Nb", "Si", "Si", "Si", "Si", "Si", "Si", "Si", "Si", "Si", "Si", "Si", "Si", "Si", "Si", "Si", "Si", "Si", "Si", "Si", "Si", "Si", "Si", "Si", "Si", "Si", "Si", "Si", "Si", "Si", "Si", "Si", "Si", "Si", "Si", "Si", "Si", "Si", "Si", "Si", "Si", "Si", "Si", "Si", "Si", "Si", "Si", "Si", "Si", "Si", "Si", "Si", "Si", "Si", "Si", "Si", "Si", "Si", "Si", "Si", "Si", "Si", "Si", "Si", "Si", "Si", "Si", "Si", "Si", "Si", "Si", "Si", "Si", "Si", "Si", "Si", "Si", "Si", "Si", "Si", "Si", "Si", "Si", "Si", "Si", "Si", "Si", "Si", "Si", "Si", "Si", "Si", "Si", "Si", "Si", "Si", "Si", "Si", "Si", "Si", "Si", "Si", "Si", "Si", "Si", "Si", "Si", "Si", "Si", "Si", "Si", "Si", "Si", "Si", "Si", "Si", "Si", "Si", "Si", "Si", "Si", "Nb", "Nb", "Si", "Si", "Si", "Si", "Si", "Si", "Si", "Si", "Si", "Si", "Nb", "Nb", "Nb", "Nb", "Nb", "Nb", "Nb", "Nb", "Nb", "Nb", "Nb", "Nb", "C", "C", "C", "C", "C", "C", "C", "C", "C", "C", "C", "C", "Nb", "Nb", "Nb", "Nb", "Nb", "Nb", "Nb", "Nb", "Nb", "Nb", "Nb", "Nb", "C", "C", "C", "C", "C", "C", "C", "C", "Nb", "Nb", "Nb", "Nb", "Nb", "Nb", "Nb", "Nb", "Nb", "Nb", "Nb", "Nb", "C", "C", "C", "C", "C", "C", "C", "C", "C", "C", "C", "C", "Nb", "Nb", "Nb", "Nb", "Nb", "Nb", "Nb", "Nb", "Nb", "Nb", "Nb", "Nb", "C", "C", "C", "C", "C", "C", "C", "C"], "cartesian_positions_angstrom": [[-7.365, 1.813, -16.283], [-10.48, 1.688, -16.27], [-0.873, 1.712, -16.273], [-2.587, 4.569, -16.271], [-4.002, 1.842, -16.266], [-8.79, 4.538, -16.274], [-12.19, 4.596, -16.217], [-18.4, 4.593, -16.234], [-5.666, 4.4, -16.284], [-15.297, 4.431, -16.196], [-17.005, 1.882, -16.209], [-13.584, 1.877, -16.196], [-2.498, 2.714, -15.041], [-8.856, 2.651, -15.012], [-7.264, 5.362, -15.025], [-5.676, 2.658, -15.037], [-0.871, 5.462, -15.012], [-4.104, 5.384, -15.0], [-10.467, 5.444, -14.979], [-12.065, 2.712, -14.94], [-18.518, 2.716, -14.954], [-15.292, 2.714, -14.954], [-13.673, 5.464, -14.93], [-16.934, 5.474, -14.924], [-10.448, 3.579, -13.893], [-0.922, 3.644, -13.873], [-2.506, 0.875, -13.819], [-7.254, 3.536, -13.841], [-5.712, 0.802, -13.803], [-15.286, 0.927, -13.799], [-8.852, 0.85, -13.775], [-13.654, 3.658, -13.693], [-4.097, 3.57, -13.722], [-16.973, 3.652, -13.693], [-12.053, 0.883, -13.676], [-18.511, 0.904, -13.713], [-10.246, 2.018, -11.84], [-2.175, 2.451, -11.797], [-18.668, 4.499, -11.835], [-11.676, 4.456, -11.8], [-7.261, 5.03, -11.764], [-4.715, 4.943, -11.66], [-16.608, 2.016, -11.704], [-13.925, 1.99, -11.714], [-5.895, 2.863, -11.665], [-15.306, 4.098, -11.652], [-1.937, 5.089, -11.484], [-11.602, 5.307, -9.6], [-9.777, 1.364, -9.638], [-19.155, 5.321, -9.681], [-1.918, 1.465, -9.649], [-17.256, 1.255, -9.594], [-7.724, 0.215, -9.582], [-5.827, 1.64, -9.599], [-13.513, 1.218, -9.554], [-15.39, 5.254, -9.567], [-3.937, 0.189, -9.536], [-7.741, 4.159, -7.733], [-9.652, 2.739, -7.724], [-17.306, 2.65, -7.689], [-3.86, 4.154, -7.696], [-13.484, 2.633, -7.672], [-11.594, 4.02, -7.66], [-19.194, 4.054, -7.704], [-1.92, 2.77, -7.695], [-15.391, 3.974, -7.637], [-5.797, 2.854, -7.637], [-13.472, 1.319, -5.742], [-9.629, 1.378, -5.786], [-5.788, 1.384, -5.784], [-1.92, 1.372, -5.782], [-17.315, 1.327, -5.756], [-11.544, -0.011, -5.771], [-7.719, 0.02, -5.771], [-3.847, 0.034, -5.757], [-0.005, -0.014, -5.779], [-15.393, -0.031, -5.768], [-11.539, 4.08, -3.846], [-7.693, 4.08, -3.846], [-3.846, 4.08, -3.846], [0.0, 4.08, -3.846], [-15.386, 4.08, -3.846], [-9.616, 2.72, -3.846], [-5.77, 2.72, -3.846], [-1.923, 2.72, -3.846], [-17.309, 2.72, -3.846], [-13.462, 2.72, -3.846], [-9.616, 1.36, -1.923], [-5.77, 1.36, -1.923], [-1.923, 1.36, -1.923], [-17.309, 1.36, -1.923], [-13.462, 1.36, -1.923], [-7.693, 0.0, -1.923], [-3.846, 0.0, -1.923], [-19.232, 0.0, -1.923], [-15.386, 0.0, -1.923], [-11.539, 0.0, -1.923], [-7.693, 4.08, 0.0], [-3.846, 4.08, 0.0], [0.0, 4.08, 0.0], [-15.386, 4.08, 0.0], [-11.539, 4.08, 0.0], [-5.77, 2.72, 0.0], [-1.923, 2.72, 0.0], [-17.309, 2.72, 0.0], [-13.462, 2.72, 0.0], [-9.616, 2.72, 0.0], [-5.77, 1.36, 1.923], [-1.923, 1.36, 1.923], [-17.309, 1.36, 1.923], [-13.462, 1.36, 1.923], [-9.616, 1.36, 1.923], [-3.846, 0.0, 1.923], [-19.232, 0.0, 1.923], [-15.386, 0.0, 1.923], [-11.539, 0.0, 1.923], [-7.693, 0.0, 1.923], [-3.846, 4.08, 3.846], [0.0, 4.08, 3.846], [-15.386, 4.08, 3.846], [-11.539, 4.08, 3.846], [-7.693, 4.08, 3.846], [-1.923, 2.72, 3.846], [-17.309, 2.72, 3.846], [-13.462, 2.72, 3.846], [-9.616, 2.72, 3.846], [-5.77, 2.72, 3.846], [-1.933, 1.367, 5.782], [-17.328, 1.349, 5.766], [-13.471, 1.35, 5.766], [-9.623, 1.369, 5.768], [-5.772, 1.377, 5.778], [-0.017, -0.009, 5.781], [-15.399, -0.01, 5.773], [-11.547, 0.003, 5.768], [-7.696, 0.022, 5.758], [-3.851, 0.006, 5.771], [-15.407, 4.022, 7.666], [-9.612, 2.762, 7.669], [-11.548, 4.08, 7.69], [-5.783, 2.773, 7.683], [-13.469, 2.701, 7.691], [-0.028, 4.068, 7.712], [-7.698, 4.134, 7.693], [-3.853, 4.106, 7.707], [-17.344, 2.684, 7.702], [-1.94, 2.715, 7.723], [-13.498, 1.278, 9.576], [-11.509, 0.03, 9.594], [-15.416, 5.34, 9.594], [-9.613, 1.438, 9.6], [-17.328, 1.242, 9.573], [-7.699, 0.104, 9.592], [-5.79, 1.46, 9.621], [-3.892, 0.08, 9.599], [-0.04, 5.382, 9.671], [-1.952, 1.362, 9.664], [-15.436, 3.924, 11.483], [-5.789, 2.886, 11.499], [-9.556, 2.815, 11.515], [-17.337, 2.471, 11.534], [-19.235, 3.896, 11.521], [-7.683, 4.276, 11.546], [-13.565, 2.43, 11.606], [-11.445, 4.308, 11.633], [-3.885, 4.25, 11.55], [-2.055, 2.75, 11.576], [-11.518, 2.182, 13.361], [-13.421, 4.411, 13.375], [-6.098, 2.143, 13.68], [-16.239, 4.596, 13.603], [-17.399, 1.232, 13.589], [-7.55, 5.477, 13.602], [-18.805, 4.501, 13.722], [-3.928, 5.113, 13.756], [-8.726, 2.111, 13.641], [-14.067, 1.606, 13.725], [-10.864, 5.042, 13.773], [-2.417, 2.088, 13.798], [-4.281, 3.279, 15.652], [-15.6, 0.58, 15.664], [-9.215, 0.548, 15.672], [-5.889, 0.512, 15.66], [-10.766, 3.296, 15.713], [-1.094, 3.31, 15.73], [-13.966, 3.258, 15.744], [-17.185, 3.343, 15.765], [-7.522, 3.25, 15.762], [-18.753, 0.614, 15.771], [-12.38, 0.558, 15.77], [-2.696, 0.575, 15.857], [-7.52, 1.459, 16.914], [-5.895, 4.147, 16.893], [-9.125, 4.172, 16.917], [-4.307, 1.454, 16.909], [-15.571, 4.196, 16.939], [-12.348, 4.155, 16.965], [-2.708, 4.155, 16.95], [-10.752, 1.458, 16.948], [-18.737, 4.238, 16.977], [-17.161, 1.496, 16.983], [-1.102, 1.502, 16.972], [-13.961, 1.45, 16.975], [-5.82, 2.296, 18.163], [-7.515, 5.188, 18.169], [-9.225, 2.299, 18.18], [-17.14, 5.202, 18.233], [-4.422, 5.011, 18.19], [-14.064, 5.032, 18.198], [-10.622, 5.028, 18.205], [-15.47, 2.32, 18.207], [-12.334, 2.456, 18.227], [-1.029, 5.057, 18.233], [-2.717, 2.471, 18.234], [-18.838, 2.343, 18.232], [-18.739, 0.568, 19.536], [-13.927, 3.276, 19.525], [-9.099, 0.545, 19.507], [-4.327, 3.269, 19.517], [-5.94, 0.541, 19.508], [-1.148, 3.284, 19.533], [-15.556, 0.561, 19.527], [-10.735, 3.266, 19.52], [-4.434, 1.489, 20.827], [-18.85, 4.212, 20.836], [-14.037, 1.491, 20.824], [-9.228, 4.207, 20.829], [-1.034, 1.489, 20.839], [-15.447, 4.211, 20.827], [-10.622, 1.489, 20.829], [-5.827, 4.208, 20.829], [-2.733, 4.065, 20.898], [-17.148, 1.35, 20.896], [-12.328, 4.065, 20.887], [-7.525, 1.339, 20.892], [-2.735, 2.345, 22.105], [-17.151, 5.065, 22.096], [-12.323, 2.349, 22.097], [-7.531, 5.068, 22.106], [-1.135, 5.065, 22.102], [-15.54, 2.346, 22.094], [-10.728, 5.069, 22.102], [-5.934, 2.348, 22.108], [-4.332, 5.067, 22.108], [-18.753, 2.344, 22.099], [-13.929, 5.069, 22.092], [-9.118, 2.351, 22.106], [-2.731, 0.624, 23.312], [-17.146, 3.34, 23.295], [-12.325, 0.631, 23.305], [-7.528, 3.361, 23.323], [-1.034, 3.201, 23.364], [-15.439, 0.482, 23.361], [-10.624, 3.211, 23.38], [-5.827, 0.488, 23.386], [-4.435, 3.206, 23.388], [-18.845, 0.477, 23.364], [-14.033, 3.202, 23.361], [-9.229, 0.49, 23.378], [-18.735, 4.119, 24.66], [-13.923, 1.421, 24.662], [-9.104, 4.161, 24.704], [-4.328, 1.426, 24.694], [-5.949, 4.158, 24.714], [-1.146, 1.403, 24.67], [-15.553, 4.13, 24.659], [-10.734, 1.434, 24.687]]}}, {"contact_face": "(13-1)", "contact_strains_percent": [1.5, -0.9], "area_angstrom2": 104.6, "formula": "C50Nb75Si140", "electron_barrier_eV": 0.32, "hole_barrier_eV": 0.8, "interface_energy_J_per_m2": 1.14, "rough_electron_barriers_at_the_semiconductors_upper_and_lower_faces_from_the_field_in_its_middle_eV": [0.38, 0.25], "k_mesh": [4, 2, 1], "largest_force_eV_per_angstrom": 0.115, "relaxation_settled": true, "thickest_mixed_layer_angstrom": 0.4, "contact_atoms": 125, "contact_atoms_over_3.6_angstrom_from_the_semiconductors": 88, "structure_from_the_learned_potential": {"lattice_angstrom": [[-7.693, -5.44, 0.0], [3.846, -10.879, 0.0], [0.228, 2.964, 42.228]], "species": ["Nb", "Nb", "Nb", "Nb", "Nb", "Nb", "Nb", "Nb", "Nb", "Nb", "Nb", "Nb", "C", "C", "C", "C", "C", "C", "C", "C", "C", "C", "Nb", "Nb", "Nb", "Nb", "Nb", "Nb", "Nb", "Nb", "Nb", "Nb", "Nb", "Nb", "Si", "Si", "Si", "Si", "Si", "Si", "Si", "Si", "Si", "Si", "Nb", "Nb", "Si", "Si", "Si", "Si", "Si", "Si", "Si", "Si", "Si", "Si", "Si", "Si", "Si", "Si", "Si", "Si", "Si", "Si", "Si", "Si", "Si", "Si", "Si", "Si", "Si", "Si", "Si", "Si", "Si", "Si", "Si", "Si", "Si", "Si", "Si", "Si", "Si", "Si", "Si", "Si", "Si", "Si", "Si", "Si", "Si", "Si", "Si", "Si", "Si", "Si", "Si", "Si", "Si", "Si", "Si", "Si", "Si", "Si", "Si", "Si", "Si", "Si", "Si", "Si", "Si", "Si", "Si", "Si", "Si", "Si", "Si", "Si", "Si", "Si", "Si", "Si", "Si", "Si", "Si", "Si", "Si", "Si", "Si", "Si", "Si", "Si", "Si", "Si", "Si", "Si", "Si", "Si", "Si", "Si", "Si", "Si", "Si", "Si", "Si", "Si", "Si", "Si", "Si", "Si", "Si", "Si", "Si", "Si", "Si", "Si", "Si", "Si", "Si", "Si", "Si", "Si", "Si", "Si", "Si", "Si", "Nb", "Si", "Si", "Si", "Si", "Si", "Si", "Si", "Si", "Si", "Si", "Nb", "Nb", "Nb", "Nb", "Nb", "Nb", "Nb", "Nb", "Nb", "Nb", "Nb", "Nb", "C", "C", "C", "C", "C", "C", "C", "C", "C", "C", "Nb", "Nb", "Nb", "Nb", "Nb", "Nb", "Nb", "Nb", "Nb", "Nb", "Nb", "Nb", "C", "C", "C", "C", "C", "C", "C", "C", "C", "C", "Nb", "Nb", "Nb", "Nb", "Nb", "Nb", "Nb", "Nb", "Nb", "Nb", "Nb", "Nb", "C", "C", "C", "C", "C", "C", "C", "C", "C", "C", "Nb", "Nb", "Nb", "Nb", "Nb", "Nb", "Nb", "Nb", "Nb", "Nb", "Nb", "Nb", "C", "C", "C", "C", "C", "C", "C", "C", "C", "C"], "cartesian_positions_angstrom": [[1.435, -4.47, -18.313], [-4.005, -5.022, -18.32], [-0.485, -12.624, -18.265], [1.776, -7.748, -18.268], [-1.198, -6.373, -18.257], [-3.126, -14.543, -18.232], [-3.723, -8.148, -18.196], [-6.552, -6.769, -18.175], [-0.752, -9.488, -18.159], [-1.52, -3.248, -18.154], [2.034, -10.85, -18.148], [-3.432, -11.435, -18.144], [-4.774, -6.667, -16.978], [0.344, -3.033, -16.943], [-1.856, -7.995, -16.928], [-4.484, -9.884, -16.925], [-3.808, -16.195, -16.914], [1.0, -9.363, -16.895], [-1.586, -11.209, -16.902], [1.28, -12.589, -16.89], [-2.226, -4.797, -16.872], [-4.147, -13.001, -16.834], [-5.509, -8.378, -15.824], [-3.008, -6.505, -15.806], [-2.623, -9.638, -15.779], [0.239, -11.06, -15.728], [-0.743, -1.546, -15.722], [2.819, -9.288, -15.714], [-5.833, -5.219, -15.695], [-0.354, -4.612, -15.66], [-5.219, -11.499, -15.639], [-0.058, -7.866, -15.616], [-3.312, -3.353, -15.597], [-2.348, -12.754, -15.58], [-1.572, -3.422, -13.746], [-7.42, -5.512, -13.724], [0.242, -6.079, -13.663], [-5.94, -9.681, -13.656], [-3.788, -5.254, -13.648], [-1.829, -14.534, -13.641], [1.315, -8.995, -13.608], [-3.584, -11.037, -13.596], [-1.112, -9.322, -13.584], [-0.967, -11.748, -13.576], [-3.632, -8.233, -13.534], [1.729, -11.655, -13.337], [-5.794, -8.219, -11.69], [-3.859, -6.629, -11.605], [0.06, -1.263, -11.597], [-3.812, -12.249, -11.558], [-1.867, -8.15, -11.544], [-1.808, -2.748, -11.528], [1.907, -8.113, -11.502], [-1.957, -13.698, -11.452], [0.014, -6.759, -11.446], [-0.027, -12.352, -11.438], [-5.734, -9.468, -9.666], [-3.846, -10.874, -9.646], [1.934, -9.536, -9.636], [-1.934, -9.517, -9.629], [-0.01, -10.865, -9.613], [-3.835, -5.43, -9.6], [0.005, -0.02, -9.599], [-1.902, -4.067, -9.592], [0.038, -5.373, -9.591], [-5.782, -4.128, -9.546], [-5.754, -8.152, -7.711], [1.931, -8.166, -7.71], [-3.851, -12.227, -7.709], [-1.902, -8.16, -7.7], [0.017, -6.788, -7.698], [-0.008, -12.219, -7.684], [-3.822, -6.81, -7.688], [0.004, -1.373, -7.684], [-1.924, -13.584, -7.676], [-1.936, -2.698, -7.675], [-1.92, -9.516, -5.772], [-1.92, -4.085, -5.769], [1.928, -9.514, -5.775], [-5.761, -9.516, -5.78], [-1.923, -14.958, -5.765], [0.008, -5.437, -5.77], [0.001, 0.001, -5.769], [-3.843, -10.879, -5.775], [-3.845, -5.436, -5.77], [0.003, -10.869, -5.76], [0.0, -6.8, -3.846], [0.0, -1.36, -3.846], [-3.846, -12.239, -3.846], [-3.846, -6.8, -3.846], [0.0, -12.239, -3.846], [-5.77, -8.159, -3.846], [-1.923, -13.599, -3.846], [-1.923, -8.159, -3.846], [-1.923, -2.72, -3.846], [1.923, -8.159, -3.846], [-5.77, -9.519, -1.923], [-1.923, -14.959, -1.923], [-1.923, -9.519, -1.923], [-1.923, -4.08, -1.923], [1.923, -9.519, -1.923], [-3.846, -5.44, -1.923], [0.0, -10.879, -1.923], [0.0, -5.44, -1.923], [0.0, 0.0, -1.923], [-3.846, -10.879, -1.923], [-3.846, -6.8, 0.0], [0.0, -12.239, 0.0], [0.0, -6.8, 0.0], [0.0, -1.36, 0.0], [-3.846, -12.239, 0.0], [-1.923, -2.72, 0.0], [1.923, -8.159, 0.0], [-5.77, -8.159, 0.0], [-1.923, -13.599, 0.0], [-1.923, -8.159, 0.0], [-1.923, -4.08, 1.923], [1.923, -9.519, 1.923], [-5.77, -9.519, 1.923], [-1.923, -14.959, 1.923], [-1.923, -9.519, 1.923], [0.0, 0.0, 1.923], [-3.846, -10.879, 1.923], [-3.846, -5.44, 1.923], [0.0, -10.879, 1.923], [0.0, -5.44, 1.923], [0.0, -1.36, 3.846], [-3.846, -12.239, 3.846], [-3.846, -6.8, 3.846], [0.0, -12.239, 3.846], [0.0, -6.8, 3.846], [-1.923, -13.599, 3.846], [-1.923, -8.159, 3.846], [-1.923, -2.72, 3.846], [1.923, -8.159, 3.846], [-5.77, -8.159, 3.846], [-1.901, -14.973, 5.755], [-1.951, -9.513, 5.776], [-1.917, -4.078, 5.769], [1.918, -9.537, 5.765], [-5.778, -9.507, 5.79], [-0.027, -10.861, 5.757], [0.002, -5.45, 5.782], [0.014, 0.012, 5.769], [-3.864, -10.884, 5.764], [-3.836, -5.457, 5.782], [-3.852, -12.338, 7.616], [-1.895, -2.616, 7.622], [-0.035, -12.243, 7.66], [-0.01, -6.843, 7.69], [-1.943, -8.168, 7.712], [1.906, -8.215, 7.703], [-1.936, -13.657, 7.697], [-5.78, -8.143, 7.73], [-3.85, -6.788, 7.739], [0.024, -1.299, 7.72], [-1.876, -3.982, 9.47], [-3.847, -10.982, 9.478], [-5.766, -9.662, 9.534], [-3.818, -5.271, 9.548], [-0.076, -5.473, 9.576], [-2.019, -9.526, 9.642], [0.04, -10.997, 9.647], [-1.983, -14.934, 9.687], [1.961, -9.511, 9.692], [0.004, -0.09, 9.765], [-0.188, -9.239, 11.552], [-0.673, -6.576, 11.618], [-3.123, -6.022, 11.63], [0.108, -12.336, 11.636], [-1.971, -13.626, 11.66], [-1.725, -3.21, 11.676], [-4.012, -11.739, 11.68], [-2.91, -8.477, 11.717], [2.225, -8.202, 11.719], [-5.362, -9.077, 11.739], [-0.033, -1.446, 11.753], [1.154, -6.414, 13.571], [-1.658, -5.06, 13.64], [-4.487, -3.654, 13.688], [-3.579, -13.259, 13.699], [-3.943, -10.025, 13.718], [-1.982, -1.739, 13.724], [0.852, -3.179, 13.762], [-4.196, -6.876, 13.769], [-1.003, -11.38, 13.787], [-7.137, -5.47, 13.832], [1.542, -9.487, 13.828], [-1.36, -8.235, 13.847], [-5.27, -5.313, 14.878], [0.159, -4.901, 14.872], [-1.736, -13.073, 14.922], [-2.428, -6.674, 14.935], [0.506, -7.993, 14.961], [-2.124, -9.891, 14.959], [-4.329, -14.85, 14.98], [-0.172, -1.665, 14.977], [-4.998, -8.53, 14.961], [0.761, -11.196, 14.979], [-0.568, -6.441, 16.169], [-2.467, -14.624, 16.191], [-6.008, -7.032, 16.185], [2.543, -11.099, 16.213], [-3.238, -8.398, 16.215], [-0.259, -9.736, 16.219], [-0.87, -3.322, 16.274], [-2.785, -11.508, 16.29], [-5.77, -10.14, 16.311], [-3.515, -5.254, 16.296], [0.019, -12.856, 16.347], [2.269, -7.969, 16.336], [-1.03, -11.38, 17.535], [0.891, -3.223, 17.515], [-4.552, -3.681, 17.537], [1.207, -6.396, 17.53], [1.537, -9.56, 17.551], [-4.226, -6.85, 17.536], [-1.66, -5.032, 17.539], [-3.571, -13.202, 17.559], [-1.978, -1.856, 17.553], [-3.911, -10.021, 17.544], [-2.693, -3.579, 18.744], [-4.621, -11.732, 18.748], [0.827, -11.141, 18.779], [-4.944, -8.428, 18.767], [-1.838, -13.086, 18.789], [0.082, -4.928, 18.773], [0.538, -8.004, 18.896], [-5.226, -5.294, 18.884], [-2.137, -9.961, 18.908], [-0.21, -1.805, 18.901], [-2.45, -6.654, 18.923], [-4.374, -14.811, 18.937], [-3.486, -5.197, 20.118], [2.28, -7.909, 20.129], [-3.169, -8.377, 20.126], [2.601, -11.093, 20.126], [-0.916, -3.38, 20.128], [-2.845, -11.539, 20.134], [-0.275, -9.719, 20.144], [-6.041, -7.008, 20.134], [-0.593, -6.543, 20.14], [-2.515, -14.703, 20.138], [-1.311, -8.265, 21.339], [-7.077, -5.548, 21.324], [-1.625, -4.956, 21.356], [-3.554, -13.111, 21.365], [-4.297, -6.911, 21.368], [1.466, -9.62, 21.379], [-1.919, -1.828, 21.476], [-3.847, -9.991, 21.49], [-4.591, -3.77, 21.482], [1.178, -6.489, 21.503], [-1.066, -11.339, 21.518], [0.863, -3.19, 21.511], [-2.105, -9.885, 22.72], [-0.186, -1.717, 22.702], [-1.783, -13.06, 22.711], [0.149, -4.902, 22.728], [0.466, -8.072, 22.732], [-5.299, -5.348, 22.707], [-2.727, -3.534, 22.725], [-4.654, -11.697, 22.75], [0.792, -11.234, 22.726], [-4.973, -8.528, 22.729]]}, "structure_relaxed_in_r2scan": {"lattice_angstrom": [[-7.693, -5.44, 0.0], [3.846, -10.879, 0.0], [0.218, 2.965, 42.216]], "species": ["Nb", "Nb", "Nb", "Nb", "Nb", "Nb", "Nb", "Nb", "Nb", "Nb", "Nb", "Nb", "C", "C", "C", "C", "C", "C", "C", "C", "C", "C", "Nb", "Nb", "Nb", "Nb", "Nb", "Nb", "Nb", "Nb", "Nb", "Nb", "Nb", "Nb", "Si", "Si", "Si", "Si", "Si", "Si", "Si", "Si", "Si", "Si", "Nb", "Nb", "Si", "Si", "Si", "Si", "Si", "Si", "Si", "Si", "Si", "Si", "Si", "Si", "Si", "Si", "Si", "Si", "Si", "Si", "Si", "Si", "Si", "Si", "Si", "Si", "Si", "Si", "Si", "Si", "Si", "Si", "Si", "Si", "Si", "Si", "Si", "Si", "Si", "Si", "Si", "Si", "Si", "Si", "Si", "Si", "Si", "Si", "Si", "Si", "Si", "Si", "Si", "Si", "Si", "Si", "Si", "Si", "Si", "Si", "Si", "Si", "Si", "Si", "Si", "Si", "Si", "Si", "Si", "Si", "Si", "Si", "Si", "Si", "Si", "Si", "Si", "Si", "Si", "Si", "Si", "Si", "Si", "Si", "Si", "Si", "Si", "Si", "Si", "Si", "Si", "Si", "Si", "Si", "Si", "Si", "Si", "Si", "Si", "Si", "Si", "Si", "Si", "Si", "Si", "Si", "Si", "Si", "Si", "Si", "Si", "Si", "Si", "Si", "Si", "Si", "Si", "Si", "Si", "Si", "Si", "Si", "Nb", "Si", "Si", "Si", "Si", "Si", "Si", "Si", "Si", "Si", "Si", "Nb", "Nb", "Nb", "Nb", "Nb", "Nb", "Nb", "Nb", "Nb", "Nb", "Nb", "Nb", "C", "C", "C", "C", "C", "C", "C", "C", "C", "C", "Nb", "Nb", "Nb", "Nb", "Nb", "Nb", "Nb", "Nb", "Nb", "Nb", "Nb", "Nb", "C", "C", "C", "C", "C", "C", "C", "C", "C", "C", "Nb", "Nb", "Nb", "Nb", "Nb", "Nb", "Nb", "Nb", "Nb", "Nb", "Nb", "Nb", "C", "C", "C", "C", "C", "C", "C", "C", "C", "C", "Nb", "Nb", "Nb", "Nb", "Nb", "Nb", "Nb", "Nb", "Nb", "Nb", "Nb", "Nb", "C", "C", "C", "C", "C", "C", "C", "C", "C", "C"], "cartesian_positions_angstrom": [[1.465, -4.411, -18.305], [-3.984, -4.963, -18.306], [-0.445, -12.55, -18.284], [1.815, -7.679, -18.248], [-1.166, -6.33, -18.252], [-3.082, -14.487, -18.213], [-3.697, -8.078, -18.192], [-6.521, -6.713, -18.176], [-0.708, -9.422, -18.147], [-1.503, -3.207, -18.142], [2.079, -10.774, -18.163], [-3.411, -11.382, -18.128], [-4.738, -6.618, -16.973], [0.364, -2.973, -16.96], [-1.826, -7.952, -16.929], [-4.444, -9.794, -16.934], [-3.798, -16.159, -16.933], [1.065, -9.337, -16.923], [-1.538, -11.136, -16.927], [1.314, -12.516, -16.921], [-2.208, -4.744, -16.87], [-4.112, -12.901, -16.78], [-5.492, -8.313, -15.81], [-2.966, -6.459, -15.787], [-2.581, -9.577, -15.794], [0.292, -11.018, -15.732], [-0.728, -1.504, -15.748], [2.899, -9.207, -15.709], [-5.816, -5.139, -15.723], [-0.358, -4.566, -15.664], [-5.115, -11.364, -15.555], [0.01, -7.824, -15.632], [-3.284, -3.303, -15.592], [-2.261, -12.7, -15.581], [-1.5, -3.314, -13.788], [-7.372, -5.531, -13.714], [0.352, -6.148, -13.706], [-6.189, -9.523, -13.662], [-3.851, -5.37, -13.647], [-1.72, -14.466, -13.668], [1.361, -9.038, -13.637], [-3.442, -11.138, -13.571], [-1.183, -9.151, -13.603], [-0.957, -11.547, -13.553], [-3.802, -8.33, -13.57], [1.756, -11.667, -13.363], [-5.854, -8.267, -11.628], [-3.961, -6.664, -11.617], [0.108, -1.216, -11.571], [-3.827, -12.283, -11.545], [-1.926, -8.135, -11.574], [-1.784, -2.717, -11.544], [1.875, -8.141, -11.511], [-1.952, -13.711, -11.463], [-0.016, -6.748, -11.474], [-0.056, -12.329, -11.468], [-5.758, -9.5, -9.634], [-3.851, -10.886, -9.651], [1.929, -9.53, -9.621], [-1.94, -9.512, -9.656], [-0.006, -10.866, -9.629], [-3.837, -5.444, -9.611], [0.011, 0.007, -9.583], [-1.92, -4.055, -9.606], [0.01, -5.382, -9.594], [-5.767, -4.118, -9.54], [-5.768, -8.147, -7.709], [1.932, -8.146, -7.709], [-3.841, -12.219, -7.707], [-1.911, -8.16, -7.716], [0.004, -6.79, -7.699], [-0.006, -12.2, -7.684], [-3.831, -6.809, -7.689], [-0.005, -1.362, -7.683], [-1.912, -13.572, -7.674], [-1.941, -2.694, -7.683], [-1.922, -9.512, -5.782], [-1.924, -4.077, -5.773], [1.928, -9.506, -5.779], [-5.761, -9.51, -5.782], [-1.92, -14.953, -5.77], [0.004, -5.432, -5.772], [0.001, 0.007, -5.766], [-3.843, -10.877, -5.77], [-3.843, -5.436, -5.771], [0.004, -10.862, -5.756], [0.0, -6.8, -3.846], [0.0, -1.36, -3.846], [-3.846, -12.239, -3.846], [-3.846, -6.8, -3.846], [0.0, -12.239, -3.846], [-5.77, -8.159, -3.846], [-1.923, -13.599, -3.846], [-1.923, -8.159, -3.846], [-1.923, -2.72, -3.846], [1.923, -8.159, -3.846], [-5.77, -9.519, -1.923], [-1.923, -14.959, -1.923], [-1.923, -9.519, -1.923], [-1.923, -4.08, -1.923], [1.923, -9.519, -1.923], [-3.846, -5.44, -1.923], [0.0, -10.879, -1.923], [0.0, -5.44, -1.923], [0.0, 0.0, -1.923], [-3.846, -10.879, -1.923], [-3.846, -6.8, 0.0], [0.0, -12.239, 0.0], [0.0, -6.8, 0.0], [0.0, -1.36, 0.0], [-3.846, -12.239, 0.0], [-1.923, -2.72, 0.0], [1.923, -8.159, 0.0], [-5.77, -8.159, 0.0], [-1.923, -13.599, 0.0], [-1.923, -8.159, 0.0], [-1.923, -4.08, 1.923], [1.923, -9.519, 1.923], [-5.77, -9.519, 1.923], [-1.923, -14.959, 1.923], [-1.923, -9.519, 1.923], [0.0, 0.0, 1.923], [-3.846, -10.879, 1.923], [-3.846, -5.44, 1.923], [0.0, -10.879, 1.923], [0.0, -5.44, 1.923], [0.0, -1.36, 3.846], [-3.846, -12.239, 3.846], [-3.846, -6.8, 3.846], [0.0, -12.239, 3.846], [0.0, -6.8, 3.846], [-1.923, -13.599, 3.846], [-1.923, -8.159, 3.846], [-1.923, -2.72, 3.846], [1.923, -8.159, 3.846], [-5.77, -8.159, 3.846], [-1.893, -14.964, 5.763], [-1.948, -9.513, 5.78], [-1.922, -4.077, 5.765], [1.919, -9.537, 5.767], [-5.769, -9.506, 5.795], [-0.026, -10.864, 5.759], [0.003, -5.441, 5.774], [0.021, 0.021, 5.759], [-3.855, -10.887, 5.77], [-3.832, -5.452, 5.773], [-3.847, -12.339, 7.628], [-1.903, -2.619, 7.617], [-0.038, -12.238, 7.668], [-0.007, -6.832, 7.678], [-1.931, -8.172, 7.722], [1.908, -8.206, 7.699], [-1.928, -13.661, 7.72], [-5.774, -8.111, 7.713], [-3.83, -6.78, 7.723], [0.011, -1.303, 7.693], [-1.877, -3.966, 9.484], [-3.846, -10.987, 9.498], [-5.756, -9.64, 9.498], [-3.792, -5.3, 9.558], [-0.064, -5.458, 9.558], [-2.014, -9.522, 9.662], [0.07, -11.01, 9.671], [-1.983, -14.993, 9.685], [1.989, -9.476, 9.684], [-0.016, -0.112, 9.725], [-0.14, -9.372, 11.618], [-0.596, -6.584, 11.576], [-3.025, -6.132, 11.589], [0.005, -12.352, 11.669], [-1.989, -13.926, 11.764], [-1.778, -3.157, 11.685], [-4.258, -11.598, 11.716], [-2.836, -8.549, 11.715], [2.27, -8.221, 11.715], [-5.422, -9.157, 11.742], [-0.036, -1.343, 11.769], [1.152, -6.358, 13.544], [-1.657, -5.004, 13.636], [-4.357, -3.539, 13.781], [-3.553, -13.129, 13.691], [-3.928, -9.965, 13.738], [-1.967, -1.686, 13.751], [0.858, -3.117, 13.758], [-4.181, -6.768, 13.785], [-0.977, -11.269, 13.814], [-7.103, -5.371, 13.847], [1.564, -9.397, 13.847], [-1.343, -8.173, 13.844], [-5.235, -5.24, 14.898], [0.171, -4.83, 14.856], [-1.711, -12.99, 14.934], [-2.419, -6.619, 14.962], [0.516, -7.93, 14.976], [-2.1, -9.784, 14.993], [-4.292, -14.755, 14.996], [-0.142, -1.578, 14.993], [-4.984, -8.419, 14.981], [0.811, -11.119, 15.008], [-0.538, -6.367, 16.161], [-2.436, -14.539, 16.186], [-5.999, -6.963, 16.2], [2.585, -11.012, 16.239], [-3.217, -8.315, 16.218], [-0.237, -9.666, 16.239], [-0.866, -3.245, 16.267], [-2.764, -11.413, 16.314], [-5.751, -10.058, 16.299], [-3.505, -5.189, 16.326], [0.046, -12.776, 16.367], [2.296, -7.894, 16.346], [-1.005, -11.315, 17.563], [0.914, -3.155, 17.525], [-4.528, -3.605, 17.551], [1.228, -6.319, 17.528], [1.574, -9.475, 17.565], [-4.206, -6.773, 17.553], [-1.646, -4.96, 17.535], [-3.554, -13.125, 17.56], [-1.95, -1.774, 17.563], [-3.902, -9.945, 17.554], [-2.676, -3.507, 18.738], [-4.605, -11.656, 18.743], [0.865, -11.068, 18.775], [-4.92, -8.349, 18.767], [-1.816, -13.024, 18.784], [0.106, -4.863, 18.755], [0.566, -7.923, 18.906], [-5.201, -5.212, 18.902], [-2.124, -9.894, 18.925], [-0.193, -1.745, 18.908], [-2.42, -6.582, 18.944], [-4.349, -14.728, 18.95], [-3.457, -5.124, 20.133], [2.305, -7.832, 20.147], [-3.152, -8.306, 20.126], [2.628, -11.021, 20.122], [-0.893, -3.311, 20.128], [-2.825, -11.464, 20.135], [-0.262, -9.652, 20.131], [-6.026, -6.941, 20.12], [-0.569, -6.467, 20.142], [-2.496, -14.632, 20.145], [-1.294, -8.195, 21.321], [-7.06, -5.488, 21.31], [-1.592, -4.88, 21.342], [-3.526, -13.03, 21.348], [-4.28, -6.847, 21.359], [1.485, -9.56, 21.358], [-1.902, -1.753, 21.484], [-3.826, -9.912, 21.51], [-4.58, -3.709, 21.492], [1.197, -6.422, 21.502], [-1.046, -11.262, 21.53], [0.889, -3.12, 21.525], [-2.081, -9.808, 22.721], [-0.164, -1.65, 22.702], [-1.77, -12.992, 22.7], [0.179, -4.832, 22.72], [0.488, -8.003, 22.713], [-5.289, -5.293, 22.701], [-2.709, -3.457, 22.706], [-4.633, -11.616, 22.74], [0.809, -11.168, 22.717], [-4.952, -8.458, 22.729]]}}], "notes_on_the_results": {"notes": ["the chemical potentials given are in the middle of the range that the two crystals allow; the search could add or remove atoms at those, as if from a reservoir, and the interface energy includes what that gained; had the two crystals been their only source, with pure elements left over, the same cells would give about 1.6 J/m², or less if those elements reacted in turn"]}, "run_times": ["structure search with the learned potential PET-MAD, 7 runs (153 to 267 atoms): 407 to 1,088 s each on 16 vCPUs (AMD EPYC, Intel Xeon).", "r²SCAN relaxation in our DFT code, 2 runs (257 to 267 atoms): 535 to 690 s each on 60 vCPUs (AMD EPYC).", "r²SCAN single point in our DFT code (257 atoms): 404 s on 60 vCPUs (AMD EPYC).", "r²SCAN single point in our DFT code, 2 runs (265 to 267 atoms): 105 to 154 s each on 60 vCPUs (AMD EPYC).", "r²SCAN relaxation in our DFT code (265 atoms): 780 s on 16 vCPUs (AMD EPYC)."]}